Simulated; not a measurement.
{"formula": "Co3Au2Ga8", "space_group": "Cmmm", "property": "electric field gradients and quadrupole couplings", "method": {"name": "r²SCAN", "program": "dft", "known_error": "These runs use the DFT code's usual PAW data, as the ground state did."}, "notes": ["The gradients are for atoms at rest. Vzz is the tensor's principal value of largest size. A coupling is the size of eQVzz/h, for the isotope's tabulated quadrupole moment Q (Stone, IAEA, INDC(NDS)-0833, 2021). A site's number counts its element's sites in the structure's order.", "Spin–orbit coupling is left out, which can move the gradients at and beside Au. In our tests it moved some heavy elements' by next to nothing, and Bi's in Bi₂Se₃ by over half.", "The gradients are those of the magnetic state, whose order, uneven filling of the orbitals or slight distortion can give a site a gradient or an asymmetry that the structure's symmetry forbids. Where it makes a site's atoms differ, the largest is given. An NQR line leaves out the hyperfine field of that order, which would split it.", "The remaining notes are on the crystal's structure and ground state.", "r²SCAN puts the magnetic metals Cr, Fe and Co too low in energy beside many of their compounds, so one that has been made can seem unstable, most of all where that element is among its competing phases.", "r²SCAN can give a metal moments that are too large, or that the real one lacks, and can choose the wrong order."], "caution": "Some of these results are doubtful; see the notes after them.", "values": {"sites": {"Co1": {"Vzz_1e21_V_per_m2": 5.44, "asymmetry": 0.19, "isotope": "59Co", "quadrupole_coupling_size_MHz": 55.3, "highest_NQR_line_MHz": 11.8}, "Co2": {"Vzz_1e21_V_per_m2": null}, "Au": {"Vzz_1e21_V_per_m2": -5.46, "asymmetry": 0.27, "Vzz_axis": "along b", "isotope": "197Au", "quadrupole_coupling_size_MHz": 72.2, "highest_NQR_line_MHz": 36.5}, "Ga1": {"Vzz_1e21_V_per_m2": -0.74, "asymmetry": 0.33, "isotope": "69Ga", "quadrupole_coupling_size_MHz": 3.05, "highest_NQR_line_MHz": 1.55}, "Ga2": {"Vzz_1e21_V_per_m2": -8.62, "asymmetry": 0.48, "isotope": "69Ga", "quadrupole_coupling_size_MHz": 35.6, "highest_NQR_line_MHz": 18.5}, "Ga3": {"Vzz_1e21_V_per_m2": 7.32, "asymmetry": 0.24, "isotope": "69Ga", "quadrupole_coupling_size_MHz": 30.3, "highest_NQR_line_MHz": 15.3}}}, "structure": {"cell": {"a": 7.969, "b": 12.633, "c": 4.003}, "sites": [["Co", "2a", 0, 0, 0], ["Co", "4h", 0.24, 0, 0.5], ["Au", "4i", 0, 0.2518, 0], ["Ga", "4j", 0, 0.1176, 0.5], ["Ga", "4j", 0, 0.3959, 0.5], ["Ga", "8p", 0.241, 0.391, 0]], "relaxed_in": "r²SCAN", "starting_structure": "a calculated one from the Alexandria database"}, "ground_state": {"method": "r²SCAN", "program": "dft", "energy_above_hull_meV_per_atom": 40, "magnetic_order": "antiferromagnetic"}, "notes_on_the_results": {"notes": ["In 10²¹ V/m², Vzz comes out as +0.18 (asymmetry 0.42) at Co2. That isn't given as a value, since it changes much with the k-points.", "At Au, a coarser mesh of k-points changes the gradient by 9%.", "By Löwdin's projections in the DFT code, Au's d orbitals hold 9.53 electrons, and dxy + dx²−y² − (dxz + dyz)/2 − dz² is +0.05, with z along the axis of Vzz. These counts move charge from anions to cations, so they compare only between sites with like neighbours, and to about 0.03 electron. A positive imbalance makes Vzz more positive, but uneven p orbitals, which aren't counted, often outweigh it.", "The gradient at Au is less sure than the known error says. Those of linear gold(I) were 11 to 38% too small, and those of square-planar gold(III) up to 1.9 mm/s off, most of all where the measured one is near zero.", "At Co1, Ga1, Ga2 and Ga3, a coarser mesh of k-points may change the gradient by up to a quarter, or by 0.04 × 10²¹ V/m² where it is small."]}, "run_times": {"this_property": ["r²SCAN single point with electric field gradients (26 atoms, 256 k-points, spin-polarised): 5.3 min on 16 vCPUs (Intel Xeon).", "r²SCAN single point with electric field gradients on a coarser k-mesh as a check (26 atoms, 135 k-points, spin-polarised): 93 s on 16 vCPUs (Intel Xeon).", "r²SCAN single point (26 atoms, 270 k-points, spin-polarised): 2.4 min on 16 vCPUs (AMD EPYC).", "Together these used 2.5 vCPU-hours."]}}